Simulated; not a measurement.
{"material": "NbGa₃ on Ge(001)", "family": "metallic compounds on silicon and germanium", "design": {"semiconductor": "Ge", "face": "(001)", "contact": "NbGa3"}, "name": "NbGa₃ on Ge(001)", "semiconductor": "Ge", "semiconductor_face": "(001)", "contact": "NbGa3", "contact_structure": "relaxed from COD 8107412", "contact_space_group": "I4/mmm", "spin": "none, so any magnetic order is left out", "terminating_element": null, "segregated_element": null, "method": "Periodic cells of alternating semiconductor and contact, each with two interfaces and its own orientation of the contact, which takes the strain. The learned potential PET-MAD chose each cell's endings and arrangement. Our DFT code then relaxed all but the semiconductor's middle in r²SCAN (PAW, 480 eV). A barrier joins r²SCAN's Fermi level to the bulk's HSE06 band edges through the electrostatic potential in that middle, with spin–orbit coupling in the valence edge. It and the interface energy are means of the cell's two interfaces. The interface energy is against the bulk semiconductor and the strained contact, whose strain energy is the learned potential's, at the chemical potentials given, and against the pure element for any added atoms. A relaxation has settled once its forces are under 0.12 eV/Å and the next step promises under 0.03 eV, or once they are under 0.35 eV/Å and two steps have gained under 0.03 eV.", "check_against_measurements": {"summary": "This method failed its comparison with measurements on such contacts. Against published barriers of 12 compound contacts on Si and Ge, half of them sputtered nitrides and most with one reading, it was 0.30 eV off (root mean square). The difference between two contacts was 0.36 eV off, which is worse than the 0.26 eV of predicting none, and had the right sign in only 7 of 18 pairs that differ by 0.2 eV or more. Three of the nitrides, including the worst miss, had an amorphous layer at the interface, which the calculation lacks, but it fails without them too. SiGe and interface energies are unchecked. So these values are this method's, and aren't known to be a real contact's.", "properties": {}}, "known_limit": "In the comparison with measurements, six of the seven contacts on Ge whose electron barriers were calculated under 0.35 eV measure 0.49 to 0.60 eV. So a low calculated electron barrier on Ge, or a high one for holes, is probably not a real contact's.", "notes": ["every interface is clean and at 0 K; the search lets the outer 3 to 4 Å of each crystal mix, which for a reactive metal can take up most or all of the contact, as that may be only 11 Å thick", "the search is short and can miss the lowest arrangement, and the barriers have no image lowering or band bending", "the k-mesh is shifted to leave out the zone's centre, so states at a band's very edge aren't sampled; a negative barrier means that the Fermi level lies in the band, and its size is rough", "VASP supplied the band edges' small steps from the k-mesh to the true extrema, and the spin–orbit shift"], "caution": "Some of these results are doubtful; see the notes after them.", "electron_barrier_eV": 0.56, "hole_barrier_eV": 0.09, "hse06_band_gap_eV": 0.65, "interface_energy_J_per_m2": 1.05, "values_are": "means over the cells", "cells_without_a_result": 0, "barrier_standard_error_eV": 0.12, "barrier_standard_error_is": "from these cells' scatter", "chemical_potentials_against_the_elements_eV": {"Ge": 0.0, "Nb": -0.69, "Ga": -0.23}, "cells": [{"contact_face": "(001)", "contact_strains_percent": [5.9, 5.9], "area_angstrom2": 64.4, "formula": "Ga48Ge68Nb13", "electron_barrier_eV": 0.44, "hole_barrier_eV": 0.21, "interface_energy_J_per_m2": 1.03, "rough_electron_barriers_at_the_semiconductors_upper_and_lower_faces_from_the_field_in_its_middle_eV": [0.35, 0.54], "k_mesh": [4, 4, 1], "largest_force_eV_per_angstrom": 0.071, "relaxation_settled": true, "thickest_mixed_layer_angstrom": 0.0, "contact_atoms": 61, "contact_atoms_over_3.6_angstrom_from_the_semiconductors": 44, "structure_from_the_learned_potential": {"lattice_angstrom": [[8.027, 0.0, 0.0], [0.0, 8.027, 0.0], [-2.029, -0.015, 40.623]], "species": ["Ga", "Ga", "Ga", "Ga", "Ga", "Ga", "Ga", "Ga", "Nb", "Ga", "Ga", "Ga", "Ga", "Ge", "Ge", "Ge", "Ge", "Ge", "Ge", "Ge", "Ge", "Ge", "Ge", "Ge", "Ge", "Ge", "Ge", "Ge", "Ge", "Ge", "Ge", "Ge", "Ge", "Ge", "Ge", "Ge", "Ge", "Ge", "Ge", "Ge", "Ge", "Ge", "Ge", "Ge", "Ge", "Ge", "Ge", "Ge", "Ge", "Ge", "Ge", "Ge", "Ge", "Ge", "Ge", "Ge", "Ge", "Ge", "Ge", "Ge", "Ge", "Ge", "Ge", "Ge", "Ge", "Ge", "Ge", "Ge", "Ge", "Ge", "Ge", "Ge", "Ge", "Ge", "Ge", "Ge", "Ge", "Ge", "Ge", "Ge", "Ge", "Ga", "Ga", "Ga", "Ga", "Ga", "Ga", "Ga", "Ga", "Nb", "Nb", "Nb", "Nb", "Ga", "Ga", "Ga", "Ga", "Ga", "Ga", "Ga", "Ga", "Ga", "Ga", "Ga", "Ga", "Nb", "Nb", "Nb", "Nb", "Ga", "Ga", "Ga", "Ga", "Ga", "Ga", "Ga", "Ga", "Ga", "Ga", "Ga", "Ga", "Nb", "Nb", "Nb", "Nb", "Ga", "Ga", "Ga", "Ga"], "cartesian_positions_angstrom": [[4.031, 7.958, -16.298], [4.031, 4.102, -16.291], [8.044, 7.931, -16.291], [8.045, 4.128, -16.292], [1.877, 2.016, -16.157], [6.186, 2.018, -16.154], [6.041, 6.029, -16.064], [2.018, 6.03, -16.064], [4.032, 2.016, -14.624], [1.972, 4.035, -14.329], [6.083, 4.038, -14.329], [1.975, 8.024, -14.332], [6.085, 8.018, -14.333], [8.043, 8.043, -12.837], [8.042, 4.009, -12.834], [4.027, 4.03, -12.82], [4.029, 8.029, -12.82], [8.038, 6.028, -11.427], [8.036, 2.013, -11.405], [4.024, 6.031, -11.386], [4.025, 2.018, -11.351], [1.991, 6.027, -9.968], [6.056, 6.028, -9.968], [1.988, 2.013, -9.957], [6.056, 2.014, -9.955], [2.015, 8.032, -8.534], [2.016, 4.02, -8.534], [6.024, 8.032, -8.534], [6.024, 4.022, -8.534], [8.032, 4.021, -7.108], [8.032, 8.028, -7.107], [4.019, 4.017, -7.106], [4.019, 0.003, -7.106], [4.014, 6.023, -5.681], [4.014, 2.01, -5.681], [0.001, 6.024, -5.68], [0.001, 2.011, -5.684], [6.02, 2.007, -4.257], [6.02, 6.02, -4.257], [2.007, 2.007, -4.257], [2.007, 6.02, -4.257], [6.02, 4.013, -2.838], [6.02, 8.027, -2.838], [2.007, 4.013, -2.838], [2.007, 8.027, -2.838], [0.0, 0.0, -1.419], [0.0, 4.013, -1.419], [4.013, 0.0, -1.419], [4.013, 4.013, -1.419], [0.0, 2.007, 0.0], [0.0, 6.02, 0.0], [4.013, 2.007, 0.0], [4.013, 6.02, 0.0], [2.007, 6.02, 1.419], [2.007, 2.007, 1.419], [6.02, 6.02, 1.419], [6.02, 2.007, 1.419], [2.007, 8.027, 2.838], [2.007, 4.013, 2.838], [6.02, 8.027, 2.838], [6.02, 4.013, 2.838], [4.013, 4.013, 4.257], [4.013, 0.0, 4.257], [8.027, 4.013, 4.257], [8.027, 0.0, 4.257], [4.009, 6.019, 5.687], [4.009, 2.006, 5.687], [8.023, 6.019, 5.687], [8.023, 2.006, 5.687], [6.015, 2.002, 7.113], [2.002, 2.002, 7.113], [6.015, 6.015, 7.113], [2.002, 6.015, 7.113], [6.014, 8.022, 8.548], [6.014, 4.008, 8.548], [2.001, 8.021, 8.548], [2.001, 4.008, 8.548], [8.019, 8.019, 10.061], [4.006, 8.019, 10.061], [4.006, 4.006, 10.061], [8.019, 4.006, 10.061], [4.009, 1.998, 11.696], [4.009, 6.011, 11.696], [-0.004, 1.998, 11.697], [-0.004, 6.011, 11.696], [6.016, 8.013, 11.992], [2.003, 8.016, 11.992], [6.016, 4.001, 11.992], [2.003, 4.0, 11.993], [6.018, 1.995, 13.821], [6.018, 6.008, 13.823], [2.004, 1.996, 13.823], [2.004, 6.01, 13.821], [4.014, 8.016, 13.997], [-0.0, 8.016, 13.997], [4.013, 4.003, 13.997], [-0.0, 4.003, 13.997], [-0.001, 6.016, 16.007], [-0.01, 2.002, 16.007], [4.005, 6.016, 16.007], [4.014, 2.002, 16.007], [6.016, 4.004, 16.022], [6.015, 8.028, 16.022], [2.002, 4.014, 16.021], [2.002, 8.018, 16.02], [4.008, 8.023, 18.112], [4.008, 4.003, 18.112], [-0.0, 8.023, 18.113], [0.0, 4.003, 18.112], [6.02, 6.014, 18.123], [6.02, 2.001, 18.149], [2.007, 6.014, 18.144], [2.007, 2.0, 18.114], [6.016, 8.033, 20.227], [6.016, 4.016, 20.226], [2.002, 8.05, 20.229], [2.002, 3.991, 20.229], [4.003, 6.021, 20.232], [3.988, 2.006, 20.242], [-0.002, 6.021, 20.231], [0.014, 2.007, 20.241], [2.0, 2.003, 22.376], [2.003, 6.012, 22.436], [6.014, 2.002, 22.46], [6.016, 6.015, 22.349], [4.013, 8.007, 22.297], [4.014, 4.023, 22.294], [-0.005, 8.007, 22.297], [-0.006, 4.023, 22.293]]}, "structure_relaxed_in_r2scan": {"lattice_angstrom": [[8.027, 0.0, 0.0], [0.0, 8.027, 0.0], [-2.021, -0.01, 40.748]], "species": ["Ga", "Ga", "Ga", "Ga", "Ga", "Ga", "Ga", "Ga", "Nb", "Ga", "Ga", "Ga", "Ga", "Ge", "Ge", "Ge", "Ge", "Ge", "Ge", "Ge", "Ge", "Ge", "Ge", "Ge", "Ge", "Ge", "Ge", "Ge", "Ge", "Ge", "Ge", "Ge", "Ge", "Ge", "Ge", "Ge", "Ge", "Ge", "Ge", "Ge", "Ge", "Ge", "Ge", "Ge", "Ge", "Ge", "Ge", "Ge", "Ge", "Ge", "Ge", "Ge", "Ge", "Ge", "Ge", "Ge", "Ge", "Ge", "Ge", "Ge", "Ge", "Ge", "Ge", "Ge", "Ge", "Ge", "Ge", "Ge", "Ge", "Ge", "Ge", "Ge", "Ge", "Ge", "Ge", "Ge", "Ge", "Ge", "Ge", "Ge", "Ge", "Ga", "Ga", "Ga", "Ga", "Ga", "Ga", "Ga", "Ga", "Nb", "Nb", "Nb", "Nb", "Ga", "Ga", "Ga", "Ga", "Ga", "Ga", "Ga", "Ga", "Ga", "Ga", "Ga", "Ga", "Nb", "Nb", "Nb", "Nb", "Ga", "Ga", "Ga", "Ga", "Ga", "Ga", "Ga", "Ga", "Ga", "Ga", "Ga", "Ga", "Nb", "Nb", "Nb", "Nb", "Ga", "Ga", "Ga", "Ga"], "cartesian_positions_angstrom": [[4.027, 7.905, -16.331], [4.027, 4.145, -16.332], [8.04, 7.955, -16.298], [8.04, 4.096, -16.298], [1.817, 2.012, -16.165], [6.236, 2.012, -16.165], [6.065, 6.025, -16.027], [1.988, 6.025, -16.026], [4.026, 2.012, -14.804], [1.968, 4.002, -14.369], [6.08, 4.002, -14.368], [1.968, 8.048, -14.369], [6.08, 8.048, -14.368], [8.037, 8.045, -12.864], [8.037, 4.005, -12.864], [4.023, 3.955, -12.821], [4.023, 8.093, -12.821], [8.034, 6.024, -11.446], [8.034, 2.011, -11.405], [4.02, 6.024, -11.448], [4.02, 2.01, -11.276], [1.995, 6.023, -9.997], [6.044, 6.023, -9.997], [1.97, 2.01, -9.927], [6.069, 2.01, -9.927], [2.008, 8.015, -8.536], [2.008, 4.03, -8.536], [6.026, 8.015, -8.537], [6.026, 4.03, -8.537], [8.03, 4.031, -7.108], [8.03, 8.012, -7.108], [4.017, 4.019, -7.113], [4.017, -0.002, -7.113], [4.014, 6.022, -5.683], [4.014, 2.008, -5.688], [0.001, 6.021, -5.672], [0.001, 2.008, -5.694], [6.02, 2.007, -4.257], [6.02, 6.02, -4.257], [2.007, 2.007, -4.257], [2.007, 6.02, -4.257], [6.02, 4.013, -2.838], [6.02, 8.027, -2.838], [2.007, 4.013, -2.838], [2.007, 8.027, -2.838], [0.0, 0.0, -1.419], [0.0, 4.013, -1.419], [4.013, 0.0, -1.419], [4.013, 4.013, -1.419], [0.0, 2.007, 0.0], [0.0, 6.02, 0.0], [4.013, 2.007, 0.0], [4.013, 6.02, 0.0], [2.007, 6.02, 1.419], [2.007, 2.007, 1.419], [6.02, 6.02, 1.419], [6.02, 2.007, 1.419], [2.007, 8.027, 2.838], [2.007, 4.013, 2.838], [6.02, 8.027, 2.838], [6.02, 4.013, 2.838], [4.013, 4.013, 4.257], [4.013, 0.0, 4.257], [8.027, 4.013, 4.257], [8.027, 0.0, 4.257], [4.013, 6.02, 5.683], [4.013, 2.007, 5.683], [8.027, 6.02, 5.683], [8.026, 2.007, 5.683], [6.02, 2.006, 7.1], [2.007, 2.006, 7.1], [6.02, 6.019, 7.101], [2.007, 6.019, 7.1], [6.02, 8.026, 8.536], [6.02, 4.012, 8.536], [2.007, 8.026, 8.535], [2.007, 4.012, 8.535], [8.027, 8.027, 10.056], [4.013, 8.027, 10.055], [4.013, 4.012, 10.056], [8.027, 4.012, 10.056], [4.014, 2.003, 11.639], [4.013, 6.017, 11.636], [-0.0, 2.003, 11.639], [0.0, 6.017, 11.636], [6.02, 8.019, 12.01], [2.006, 8.02, 12.012], [6.02, 4.004, 12.011], [2.006, 4.005, 12.012], [6.018, 1.996, 13.871], [6.018, 6.01, 13.872], [2.006, 1.998, 13.871], [2.006, 6.012, 13.867], [4.011, 8.019, 14.017], [0.002, 8.019, 14.018], [4.011, 4.007, 14.018], [0.002, 4.007, 14.018], [0.0, 6.02, 16.055], [-0.006, 2.006, 16.057], [4.015, 6.02, 16.055], [4.02, 2.006, 16.057], [6.021, 4.01, 16.054], [6.021, 8.024, 16.054], [2.009, 4.012, 16.049], [2.008, 8.023, 16.049], [4.018, 8.022, 18.14], [4.018, 4.013, 18.14], [-0.003, 8.022, 18.14], [-0.003, 4.012, 18.14], [6.021, 6.017, 18.212], [6.02, 2.004, 18.228], [2.007, 6.017, 18.211], [2.007, 2.004, 18.198], [6.02, 8.044, 20.306], [6.019, 3.987, 20.306], [2.006, 8.052, 20.303], [2.006, 3.979, 20.303], [4.012, 6.015, 20.294], [3.993, 2.002, 20.313], [-0.0, 6.015, 20.294], [0.019, 2.002, 20.314], [2.007, 2.002, 22.423], [2.006, 6.015, 22.458], [6.019, 2.002, 22.433], [6.019, 6.015, 22.406], [4.023, 8.0, 22.418], [4.023, 4.03, 22.418], [-0.011, 8.0, 22.418], [-0.012, 4.03, 22.418]]}}, {"contact_face": "(001)", "contact_strains_percent": [5.9, 5.9], "area_angstrom2": 80.5, "formula": "Ga55Ge90Nb15", "electron_barrier_eV": 0.68, "hole_barrier_eV": -0.02, "interface_energy_J_per_m2": 1.06, "k_mesh": [4, 4, 1], "largest_force_eV_per_angstrom": 0.07, "relaxation_settled": true, "thickest_mixed_layer_angstrom": 0.0, "contact_atoms": 70, "contact_atoms_over_3.6_angstrom_from_the_semiconductors": 52, "structure_from_the_learned_potential": {"lattice_angstrom": [[4.013, 8.027, 0.0], [-8.027, 4.013, 0.0], [-4.408, -0.825, 41.212]], "species": ["Ga", "Nb", "Ga", "Ga", "Nb", "Ga", "Ga", "Nb", "Nb", "Nb", "Ga", "Ga", "Ga", "Ga", "Ga", "Ga", "Ga", "Ga", "Ga", "Ga", "Ge", "Ge", "Ge", "Ge", "Ge", "Ge", "Ge", "Ge", "Ge", "Ge", "Ge", "Ge", "Ge", "Ge", "Ge", "Ge", "Ge", "Ge", "Ge", "Ge", "Ge", "Ge", "Ge", "Ge", "Ge", "Ge", "Ge", "Ge", "Ge", "Ge", "Ge", "Ge", "Ge", "Ge", "Ge", "Ge", "Ge", "Ge", "Ge", "Ge", "Ge", "Ge", "Ge", "Ge", "Ge", "Ge", "Ge", "Ge", "Ge", "Ge", "Ge", "Ge", "Ge", "Ge", "Ge", "Ge", "Ge", "Ge", "Ge", "Ge", "Ge", "Ge", "Ge", "Ge", "Ge", "Ge", "Ge", "Ge", "Ge", "Ge", "Ge", "Ge", "Ge", "Ge", "Ge", "Ge", "Ge", "Ge", "Ge", "Ge", "Ge", "Ge", "Ge", "Ge", "Ge", "Ge", "Ge", "Ge", "Ge", "Ge", "Ga", "Ga", "Ga", "Ga", "Ga", "Ga", "Ga", "Ga", "Ga", "Ga", "Nb", "Nb", "Nb", "Ga", "Ga", "Nb", "Ga", "Ga", "Ga", "Nb", "Ga", "Ga", "Ga", "Ga", "Ga", "Ga", "Ga", "Ga", "Ga", "Ga", "Nb", "Nb", "Nb", "Nb", "Nb", "Ga", "Ga", "Ga", "Ga", "Ga", "Ga", "Ga", "Ga", "Ga", "Ga", "Ga", "Ga", "Ga", "Ga", "Ga"], "cartesian_positions_angstrom": [[-2.373, 6.999, -15.755], [0.455, 6.571, -15.766], [0.818, 9.348, -15.708], [-5.54, 4.576, -15.65], [-0.378, 0.919, -15.698], [-4.766, 10.21, -15.573], [0.023, 3.751, -15.554], [-1.988, 9.816, -15.64], [-2.72, 4.129, -15.53], [-5.242, 7.432, -15.487], [-0.768, 8.155, -13.589], [1.912, 7.818, -13.539], [-1.158, 5.57, -13.651], [1.61, 5.149, -13.613], [-4.384, 2.847, -13.643], [-6.823, 6.051, -13.606], [-1.582, 2.37, -13.596], [-3.198, 11.468, -13.581], [-3.949, 5.81, -13.588], [-3.498, 8.497, -13.511], [-3.946, 10.05, -11.589], [0.007, 5.161, -11.4], [0.014, 2.659, -11.368], [-4.056, 2.839, -11.215], [-4.017, 5.381, -11.184], [2.04, 5.97, -10.12], [-2.045, 10.117, -9.985], [-2.013, 2.117, -9.977], [-1.952, 5.902, -9.939], [-6.04, 6.023, -9.918], [1.976, 8.022, -8.679], [-1.957, 8.03, -8.642], [-5.926, 8.056, -8.535], [-6.126, 4.027, -8.471], [-1.975, 4.005, -8.393], [0.014, 8.031, -7.171], [-3.931, 8.025, -7.129], [3.913, 8.03, -7.105], [0.078, 4.02, -7.076], [-4.058, 4.018, -7.081], [-0.005, 10.021, -5.691], [-4.01, 6.029, -5.677], [-4.017, 10.031, -5.689], [-0.003, 2.007, -5.672], [0.012, 6.042, -5.689], [2.007, 6.02, -4.257], [-2.007, 2.007, -4.257], [-2.007, 6.02, -4.257], [-2.007, 10.033, -4.257], [-6.02, 6.02, -4.257], [2.007, 8.027, -2.838], [-2.007, 4.013, -2.838], [-2.007, 8.027, -2.838], [-6.02, 4.013, -2.838], [-6.02, 8.027, -2.838], [-4.013, 8.027, -1.419], [0.0, 0.0, -1.419], [0.0, 4.013, -1.419], [0.0, 8.027, -1.419], [-4.013, 4.013, -1.419], [-4.013, 10.033, 0.0], [0.0, 2.007, 0.0], [0.0, 6.02, 0.0], [0.0, 10.033, 0.0], [-4.013, 6.02, 0.0], [-2.007, 6.02, 1.419], [-2.007, 10.033, 1.419], [-6.02, 6.02, 1.419], [2.007, 6.02, 1.419], [-2.007, 2.007, 1.419], [-2.007, 8.027, 2.838], [-6.02, 4.013, 2.838], [-6.02, 8.027, 2.838], [2.007, 8.027, 2.838], [-2.007, 4.013, 2.838], [0.0, 4.013, 4.257], [0.0, 8.027, 4.257], [-4.013, 4.013, 4.257], [-4.013, 8.027, 4.257], [0.0, 0.0, 4.257], [-0.019, 6.024, 5.682], [0.008, 10.034, 5.688], [-4.026, 6.018, 5.688], [-4.017, 10.03, 5.678], [-0.0, 2.005, 5.68], [1.992, 6.015, 7.091], [-2.007, 10.036, 7.099], [-6.034, 6.01, 7.119], [-1.993, 2.023, 7.119], [-2.027, 6.002, 7.12], [2.072, 8.024, 8.502], [-2.07, 8.025, 8.507], [1.888, 4.013, 8.529], [-5.954, 4.002, 8.557], [-2.01, 4.011, 8.601], [0.013, 8.007, 9.813], [-4.141, 8.03, 9.896], [-7.95, 4.029, 9.963], [-3.984, 4.005, 10.072], [-0.048, 3.998, 10.104], [-4.054, 10.022, 11.347], [0.031, 9.901, 11.362], [-4.082, 6.095, 11.414], [-0.026, 6.121, 11.398], [0.007, 1.946, 11.546], [-2.032, 9.373, 12.607], [-2.072, 6.833, 12.634], [1.998, 6.664, 12.795], [-2.026, 1.139, 12.819], [-5.989, 6.02, 13.028], [-5.497, 4.466, 14.943], [-1.934, 9.81, 15.009], [-5.193, 7.439, 15.005], [0.436, 6.369, 15.021], [-4.811, 10.05, 15.028], [-2.369, 6.837, 15.063], [-0.386, 1.105, 15.034], [-0.07, 3.785, 14.968], [0.856, 9.566, 15.075], [-2.757, 4.126, 14.998], [-3.22, 11.421, 16.925], [-0.702, 8.125, 16.948], [-3.984, 5.782, 17.065], [2.044, 7.747, 16.99], [-6.76, 6.175, 17.008], [1.643, 4.915, 17.123], [-3.522, 8.57, 17.074], [-1.178, 5.314, 17.139], [-4.364, 2.967, 17.18], [-1.535, 2.535, 17.184], [-5.602, 4.566, 19.185], [0.066, 3.704, 19.245], [-2.358, 6.946, 19.182], [-4.787, 10.171, 19.179], [0.885, 9.329, 19.205], [-5.181, 7.339, 19.196], [0.47, 6.547, 19.194], [-1.97, 9.751, 19.167], [-0.359, 0.921, 19.202], [-2.729, 4.136, 19.246], [-1.148, 5.34, 21.323], [-3.554, 8.568, 21.283], [2.064, 7.748, 21.331], [-4.382, 2.919, 21.305], [-6.78, 6.125, 21.343], [-3.963, 5.738, 21.305], [1.658, 4.935, 21.325], [-0.747, 8.145, 21.291], [-3.165, 11.358, 21.312], [-1.561, 2.527, 21.379], [-2.774, 4.122, 23.452], [-5.145, 7.359, 23.391], [0.431, 6.54, 23.434], [-1.947, 9.75, 23.425], [-0.356, 0.898, 23.466], [-2.342, 6.925, 23.393], [-4.766, 10.156, 23.438], [0.816, 9.354, 23.459], [-5.547, 4.496, 23.429], [0.029, 3.774, 23.462]]}, "structure_relaxed_in_r2scan": {"lattice_angstrom": [[4.013, 8.027, 0.0], [-8.027, 4.013, 0.0], [-4.381, -0.822, 41.248]], "species": ["Ga", "Nb", "Ga", "Ga", "Nb", "Ga", "Ga", "Nb", "Nb", "Nb", "Ga", "Ga", "Ga", "Ga", "Ga", "Ga", "Ga", "Ga", "Ga", "Ga", "Ge", "Ge", "Ge", "Ge", "Ge", "Ge", "Ge", "Ge", "Ge", "Ge", "Ge", "Ge", "Ge", "Ge", "Ge", "Ge", "Ge", "Ge", "Ge", "Ge", "Ge", "Ge", "Ge", "Ge", "Ge", "Ge", "Ge", "Ge", "Ge", "Ge", "Ge", "Ge", "Ge", "Ge", "Ge", "Ge", "Ge", "Ge", "Ge", "Ge", "Ge", "Ge", "Ge", "Ge", "Ge", "Ge", "Ge", "Ge", "Ge", "Ge", "Ge", "Ge", "Ge", "Ge", "Ge", "Ge", "Ge", "Ge", "Ge", "Ge", "Ge", "Ge", "Ge", "Ge", "Ge", "Ge", "Ge", "Ge", "Ge", "Ge", "Ge", "Ge", "Ge", "Ge", "Ge", "Ge", "Ge", "Ge", "Ge", "Ge", "Ge", "Ge", "Ge", "Ge", "Ge", "Ge", "Ge", "Ge", "Ge", "Ge", "Ga", "Ga", "Ga", "Ga", "Ga", "Ga", "Ga", "Ga", "Ga", "Ga", "Nb", "Nb", "Nb", "Ga", "Ga", "Nb", "Ga", "Ga", "Ga", "Nb", "Ga", "Ga", "Ga", "Ga", "Ga", "Ga", "Ga", "Ga", "Ga", "Ga", "Nb", "Nb", "Nb", "Nb", "Nb", "Ga", "Ga", "Ga", "Ga", "Ga", "Ga", "Ga", "Ga", "Ga", "Ga", "Ga", "Ga", "Ga", "Ga", "Ga"], "cartesian_positions_angstrom": [[-2.419, 6.976, -15.79], [0.392, 6.561, -15.821], [0.804, 9.329, -15.702], [-5.585, 4.568, -15.638], [-0.41, 0.932, -15.72], [-4.792, 10.217, -15.524], [0.014, 3.749, -15.514], [-2.0, 9.802, -15.614], [-2.766, 4.113, -15.52], [-5.244, 7.41, -15.505], [-0.827, 8.111, -13.694], [1.875, 7.792, -13.525], [-1.163, 5.573, -13.621], [1.57, 5.19, -13.606], [-4.381, 2.811, -13.561], [-6.811, 6.021, -13.532], [-1.545, 2.364, -13.594], [-3.223, 11.503, -13.481], [-3.964, 5.814, -13.517], [-3.554, 8.47, -13.443], [-3.914, 10.042, -11.531], [0.006, 5.187, -11.342], [0.011, 2.687, -11.316], [-4.061, 2.842, -11.145], [-4.03, 5.358, -11.107], [2.057, 5.965, -10.087], [-2.035, 10.096, -9.934], [-2.018, 2.105, -9.962], [-1.965, 5.926, -9.91], [-6.045, 6.027, -9.874], [1.982, 8.017, -8.65], [-1.95, 8.029, -8.591], [-5.927, 8.058, -8.507], [-6.125, 4.021, -8.451], [-1.98, 4.004, -8.399], [0.022, 8.028, -7.142], [-3.934, 8.023, -7.106], [3.923, 8.03, -7.086], [0.069, 4.022, -7.073], [-4.056, 4.017, -7.08], [-0.001, 10.024, -5.686], [-4.009, 6.025, -5.674], [-4.016, 10.031, -5.679], [-0.004, 2.009, -5.669], [0.011, 6.037, -5.682], [2.007, 6.02, -4.257], [-2.007, 2.007, -4.257], [-2.007, 6.02, -4.257], [-2.007, 10.033, -4.257], [-6.02, 6.02, -4.257], [2.007, 8.027, -2.838], [-2.007, 4.013, -2.838], [-2.007, 8.027, -2.838], [-6.02, 4.013, -2.838], [-6.02, 8.027, -2.838], [-4.013, 8.027, -1.419], [0.0, 0.0, -1.419], [0.0, 4.013, -1.419], [0.0, 8.027, -1.419], [-4.013, 4.013, -1.419], [-4.013, 10.033, 0.0], [0.0, 2.007, 0.0], [0.0, 6.02, 0.0], [0.0, 10.033, 0.0], [-4.013, 6.02, 0.0], [-2.007, 6.02, 1.419], [-2.007, 10.033, 1.419], [-6.02, 6.02, 1.419], [2.007, 6.02, 1.419], [-2.007, 2.007, 1.419], [-2.007, 8.027, 2.838], [-6.02, 4.013, 2.838], [-6.02, 8.027, 2.838], [2.007, 8.027, 2.838], [-2.007, 4.013, 2.838], [0.0, 4.013, 4.257], [0.0, 8.027, 4.257], [-4.013, 4.013, 4.257], [-4.013, 8.027, 4.257], [0.0, 0.0, 4.257], [-0.009, 6.026, 5.676], [0.016, 10.034, 5.68], [-4.015, 6.019, 5.68], [-4.01, 10.029, 5.676], [0.009, 2.002, 5.672], [2.0, 6.019, 7.083], [-1.995, 10.034, 7.089], [-6.021, 6.013, 7.101], [-1.982, 2.021, 7.103], [-2.011, 6.008, 7.108], [2.079, 8.03, 8.49], [-2.05, 8.028, 8.498], [1.917, 4.014, 8.504], [-5.94, 4.003, 8.524], [-1.981, 4.011, 8.562], [0.03, 8.012, 9.813], [-4.117, 8.029, 9.869], [-7.932, 4.037, 9.927], [-3.955, 4.009, 10.008], [-0.021, 3.996, 10.07], [-4.034, 10.033, 11.295], [0.048, 9.931, 11.325], [-4.037, 6.077, 11.351], [-0.006, 6.113, 11.376], [0.055, 1.943, 11.508], [-2.015, 9.36, 12.522], [-2.049, 6.845, 12.559], [2.021, 6.691, 12.738], [-1.997, 1.163, 12.758], [-5.914, 6.015, 12.951], [-5.538, 4.436, 14.856], [-1.936, 9.811, 14.932], [-5.21, 7.47, 14.902], [0.483, 6.352, 15.007], [-4.779, 10.016, 14.951], [-2.349, 6.805, 14.976], [-0.409, 1.155, 15.023], [-0.107, 3.758, 14.945], [0.865, 9.571, 15.034], [-2.814, 4.081, 15.112], [-3.211, 11.414, 16.927], [-0.73, 8.108, 16.931], [-3.984, 5.768, 17.029], [2.045, 7.742, 16.931], [-6.773, 6.183, 16.946], [1.623, 4.921, 17.139], [-3.549, 8.562, 17.05], [-1.179, 5.294, 17.122], [-4.402, 2.945, 17.208], [-1.59, 2.526, 17.234], [-5.619, 4.594, 19.188], [0.045, 3.711, 19.248], [-2.386, 6.938, 19.186], [-4.799, 10.193, 19.184], [0.861, 9.308, 19.22], [-5.189, 7.366, 19.198], [0.434, 6.533, 19.203], [-1.989, 9.749, 19.182], [-0.366, 0.928, 19.212], [-2.764, 4.132, 19.254], [-1.168, 5.347, 21.336], [-3.569, 8.574, 21.296], [2.05, 7.744, 21.356], [-4.405, 2.926, 21.318], [-6.804, 6.13, 21.358], [-3.982, 5.743, 21.326], [1.642, 4.934, 21.329], [-0.762, 8.148, 21.315], [-3.183, 11.362, 21.329], [-1.583, 2.528, 21.363], [-2.773, 4.14, 23.459], [-5.165, 7.344, 23.408], [0.431, 6.562, 23.468], [-1.976, 9.745, 23.453], [-0.38, 0.913, 23.483], [-2.354, 6.935, 23.417], [-4.786, 10.146, 23.473], [0.81, 9.378, 23.477], [-5.566, 4.489, 23.446], [0.011, 3.792, 23.484]]}}], "notes_on_the_results": {"notes": ["the chemical potentials given are in the middle of the range that the two crystals allow; the search could add or remove atoms at those, as if from a reservoir, and the interface energy includes what that gained; had the two crystals been their only source, with pure elements left over, the same cells would give about 1.3 J/m², or less if those elements reacted in turn", "at hole barriers under 0.02 eV the Fermi level is inside r²SCAN's own valence band, whose holes may hold the barrier up"]}, "run_times": ["structure search with the learned potential PET-MAD, 3 runs (129 to 160 atoms): 580 to 802 s each on 16 vCPUs (AMD EPYC).", "r²SCAN relaxation in our DFT code, 2 runs (129 to 160 atoms): 273 to 485 s each on 16 vCPUs (AMD EPYC, Intel Xeon).", "r²SCAN single point in our DFT code (129 atoms): 1,827 s on 16 vCPUs (Intel Xeon).", "r²SCAN single point in our DFT code (160 atoms): 186 s on 60 vCPUs (AMD EPYC)."]}